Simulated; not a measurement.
{"series": "Ions by the loss of X from B(AsH3)X2, in the gas", "what_changes": "the ligand X", "about": "These values are gathered from the members' own records, and the series may have further members that aren't given here. A pair of members is compared in the methods that have both. The methods disagree on it if two put it in opposite orders, each by more than any stated margin, and it's otherwise too close to tell if one is within that margin. Signs are counted likewise. A percentage is null where the mean size is within the margin. Agreement between methods doesn't show that they're right.", "quantities": [{"quantity": "the threshold at 0 K of dissociative attachment, with the electron on what is lost, in eV"}, {"quantity": "the threshold at 0 K of dissociative ionisation, in eV", "methods_and_checks": ["A threshold is the least energy that an electron has to bring for the parts at rest, with no barrier or resonance calculated, and a negative one means that the step gives out energy. Single points in PySCF, in a triple-zeta basis with diffuse functions (quadruple zeta for CCSD(T)), on ωB97X-D3(BJ) structures, with a shared spin–orbit shift and, unless the value is vertical, zero-point energy. A member may never have been made. Each ion has the lowest form that any start reached. Other isomers weren't searched for, and may lie lower. The check that follows covers only the members that are marked as within it. On 16 measured thresholds of dissociative ionisation (of halomethanes, three hydrides and three carbonyls), ωB97M-V is off by a mean of 0.25 eV (2.1%), which passes the limit of 3% that was set beforehand, as do its trends."], "members": [{"member": "e⁻ + BH2(AsH3) → BH(AsH3)⁺ (rearranged) + H + 2 e⁻ (X = H)", "note": "BH(AsH3)⁺ has 1 stretched or broken As–H bond (2.57 Å) and 1 new B–H contact at a bonding distance (1.19 Å). So this value isn't comparable with an intact ion's.", "ωB97M-V": 10.42, "PBE0-D3(BJ)": 10.55, "r²SCAN-D4": 10.66, "B2GP-PLYP-D3(BJ)": 10.45, "CCSD(T)": 10.59}, {"member": "e⁻ + BMe2(AsH3) → BMe(AsH3)⁺ + CH3 + 2 e⁻ (X = Me)", "ωB97M-V": 10.11, "PBE0-D3(BJ)": 10.13, "r²SCAN-D4": 9.98, "B2GP-PLYP-D3(BJ)": 9.97, "CCSD(T)": 10.1}, {"member": "e⁻ + BCl2(AsH3) → BCl(AsH3)⁺ (rearranged) + Cl + 2 e⁻ (X = Cl)", "note": "BCl(AsH3)⁺ has 1 new B–As contact at a bonding distance (2.05 Å). So this value isn't comparable with an intact ion's.", "ωB97M-V": 11.13, "PBE0-D3(BJ)": 11.22, "r²SCAN-D4": 11.23, "B2GP-PLYP-D3(BJ)": 11.02, "CCSD(T)": 11.07}], "agreement": {"margin": 0.05, "all methods": {"on_each_member's_sign": {"agree": 3, "disagree": 0}, "on_each_pair's_order": {"agree": 3, "disagree": 0}}, "PBE0-D3(BJ) against ωB97M-V": {"on_each_member's_sign": {"agree": 3, "disagree": 0}, "on_each_pair's_order": {"agree": 3, "disagree": 0}, "mean_difference": 0.08, "mean_absolute_difference_as_percent_of_the_mean_size": 0.8, "mean_absolute_difference_in_changes_between_members_as_percent_of_their_mean_size": 10.8}, "r²SCAN-D4 against ωB97M-V": {"on_each_member's_sign": {"agree": 3, "disagree": 0}, "on_each_pair's_order": {"agree": 3, "disagree": 0}, "mean_difference": 0.07, "mean_absolute_difference_as_percent_of_the_mean_size": 1.5, "mean_absolute_difference_in_changes_between_members_as_percent_of_their_mean_size": 36.3}, "B2GP-PLYP-D3(BJ) against ωB97M-V": {"on_each_member's_sign": {"agree": 3, "disagree": 0}, "on_each_pair's_order": {"agree": 3, "disagree": 0}, "mean_difference": -0.0733, "mean_absolute_difference_as_percent_of_the_mean_size": 0.9, "mean_absolute_difference_in_changes_between_members_as_percent_of_their_mean_size": 16.7}, "CCSD(T) against ωB97M-V": {"on_each_member's_sign": {"agree": 3, "disagree": 0}, "on_each_pair's_order": {"agree": 3, "disagree": 0}, "mean_difference": 0.0333, "mean_absolute_difference_as_percent_of_the_mean_size": 0.8, "mean_absolute_difference_in_changes_between_members_as_percent_of_their_mean_size": 22.5}}}, {"quantity": "the threshold at 0 K of dissociative attachment, with the electron on what remains, in eV"}]}